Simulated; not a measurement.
{"formula": "C4H10N8O6", "space_group": "P-1", "property": "spin–orbit splittings at the band edges", "method": {"name": "r²SCAN with spin–orbit coupling", "program": "dft", "known_error": "In our tests on 11 semiconductors with no atom heavier than tellurium, r²SCAN's split-off energies were typically 5% under the measured ones (in Carrier and Wei, arXiv:cond-mat/0403409), while its gaps are usually too narrow, and its spin splittings have had only one test against measurement (Sakano et al., arXiv:1205.3005)."}, "notes": ["The bands, and so the gap, were made self-consistent with spin–orbit coupling, with no atom moved.", "The crystal has an inversion, which with time reversal keeps every level twofold, so no band's spins are split.", "Coordinates of k are in the reciprocal axes of the conventional cell.", "The remaining notes are on the crystal's structure and ground state.", "In a crystal of molecules, the gap in r²SCAN+rVV10 was typically 35 to 45% narrower than by G₀W₀ in our tests."], "values": {"r²SCAN_gap_without_the_coupling_eV": 2.1, "r²SCAN_gap_with_the_coupling_eV": 2.1, "valence_top_at": "zone-boundary point k = (0.5, 0, 0)", "conduction_bottom_at": "zone-boundary point k = (0.5, 0, 0)", "valence_spin_splitting_meV": 0, "valence_spin_splitting_coefficient_α_eV_Å": 0, "conduction_spin_splitting_meV": 0, "conduction_spin_splitting_coefficient_α_eV_Å": 0}, "structure": {"cell": {"a": 4.874, "b": 7.308, "c": 14.009, "alpha": 76.83, "beta": 81.82, "gamma": 82.66}, "sites": [["C", "2i", 0.064, 0.2558, 0.1367], ["C", "2i", 0.0805, 0.7417, 0.3401], ["C", "2i", 0.1068, 0.7337, 0.2365], ["C", "2i", 0.1686, 0.687, 0.4964], ["H", "2i", 0.1157, 0.6498, 0.7415], ["H", "2i", 0.1311, 0.6824, 0.9877], ["H", "2i", 0.2049, 0.1445, 0.4659], ["H", "2i", 0.2063, 0.2177, 0.2718], ["H", "2i", 0.2929, 0.1443, 0.0275], ["H", "2i", 0.2901, 0.5708, 0.8941], ["H", "2i", 0.4356, 0.0874, 0.1391], ["H", "2i", 0.4406, 0.5631, 0.3922], ["H", "2i", 0.4136, 0.9892, 0.6389], ["H", "2i", 0.4443, 0.785, 0.622], ["O", "2i", 0.0978, 0.1887, 0.9084], ["O", "2i", 0.2736, 0.6272, 0.5753], ["O", "2i", 0.2915, 0.0741, 0.7831], ["O", "2i", 0.3747, 0.631, 0.1049], ["O", "2i", 0.4465, 0.1193, 0.3674], ["O", "2i", 0.4937, 0.46, 0.7494], ["N", "2i", 0.0549, 0.2806, 0.2283], ["N", "2i", 0.0666, 0.197, 0.5187], ["N", "2i", 0.1002, 0.1731, 0.822], ["N", "2i", 0.1245, 0.1631, 0.6139], ["N", "2i", 0.1395, 0.665, 0.9176], ["N", "2i", 0.2636, 0.6493, 0.4054], ["N", "2i", 0.2762, 0.1487, 0.0996], ["N", "2i", 0.3353, 0.6323, 0.1943]], "relaxed_in": "r²SCAN+rVV10", "starting_structure": "a measured one from the Crystallography Open Database"}, "ground_state": {"method": "r²SCAN+rVV10", "program": "dft", "energy_above_hull_meV_per_atom": 311, "magnetic_order": "none"}, "notes_on_the_results": {"notes": ["Without the coupling, neither edge is a threefold level that lies clear of the other bands, so no split-off energy is given.", "The remaining notes are on the crystal's structure and ground state.", "Its volume ends 5% smaller than in the measured structure from which it began. The calculation leaves out thermal and zero-point expansion."]}, "run_times": {"this_property": ["r²SCAN single point, 2 runs (56 atoms): 5 s (24 k-points) and 29 s (96 k-points) on 16 vCPUs.", "r²SCAN single point with band energies, 3 runs (56 atoms, 24 k-points): from 19 s (bands at 30 k-points) to 41 s (bands at 124 k-points) on 16 vCPUs (Intel Xeon), summing to 82 s.", "r²SCAN+SOC single point with band energies (56 atoms, 24 k-points, with a search for the band edges over many further k-points): 49 s on 16 vCPUs (Intel Xeon).", "Together these used 44 vCPU-minutes."]}}